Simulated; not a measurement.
{"formula": "Y2RuO6", "space_group": "P2_1/c", "property": "orbital make-up of the electronic states", "method": {"name": "r²SCAN, with Löwdin's projections of the states", "program": "our DFT code", "known_error": "In our tests on 61 crystals, our DFT code and VASP agreed within 0.05 eV on a centre and 1 point on a share nine times in ten, but another choice of orbitals often changes a share by 10 to 60% of itself, and typically moves a centre by 0.1 eV, or by 0.3 for an early metal's d and 0.7 for a metal's p."}, "notes": ["Our DFT code projects the states on free atoms' orbitals, made orthogonal by Löwdin's method, and our own script averages over energy, so counts and shares are approximate.", "A shell's centre is the mean energy of the middle 80% of its filled states, over all its element's atoms, and its marks are the means around their 10% and 90% points. Its count includes its share of the bonds, so a formally empty shell has one too.", "What a shell has below the lowest energy that is counted, as in the 2s bands of N, O and F, is left out, so its count can be short.", "Energies are from the valence-band top, and states are counted down to −12 eV. A shell may have gaps between its marks, so its centre is a mean and needn't be a level. Weight in a distant band can pull a mark far out, and the centre too.", "The shares of the highest filled and the lowest empty state are means over any states that are degenerate with them. Those within 0.3 eV can differ, since a flatter band nearby can outweigh that state.", "The rest of the states lies in shells that aren't named, such as most elements' outer s, or in no orbital, as between the atoms. Most metals' empty p shells aren't projected on, so their neighbours' counts and shares take in part of that weight.", "The d shell of Y is wide enough to take in part of the neighbours' states, so its weight in the filled states can be too high.", "The remaining notes are on the crystal's structure and ground state.", "r²SCAN can choose the wrong magnetic order, or give one to a crystal that really has none."], "caution": "The crystal's structure or ground state is in some doubt; see the notes after the results.", "structure": {"cell": {"a": 5.336, "b": 5.832, "c": 8.641, "beta": 121.14}, "sites": [["Y", "4e", 0.3015, 0.0948, 0.7595], ["Ru", "2a", 0, 0, 0], ["O", "4e", 0.083, 0.0592, 0.2358], ["O", "4e", 0.2207, 0.7245, 0.0792], ["O", "4e", 0.3561, 0.1647, 0.056]], "relaxed_in": "r²SCAN", "starting_structure": "a calculated one from the Alexandria database"}, "values": {"filled_shells": {"Y 4d": {"electrons_per_atom": 1.1, "centre_eV": -3.17, "lower_mark_eV": -5.5, "upper_mark_eV": -1.3}, "Ru 4d": {"electrons_per_atom": 5.4, "centre_eV": -4.82, "lower_mark_eV": -6.0, "upper_mark_eV": -0.5}, "O 2p": {"electrons_per_atom": 4.8, "centre_eV": -2.56, "lower_mark_eV": -5.3, "upper_mark_eV": -0.9}}, "shares_within_0.3_eV_of_the_valence_band_top_percent": {"O 2p": 55, "Ru 4d": 38, "Y 4d": 4, "the rest": 3}, "shares_within_0.3_eV_of_the_conduction_band_bottom_percent": {"O 2p": 51, "Ru 4d": 41, "Y 4d": 6, "the rest": 2}, "shares_of_the_highest_filled_state_percent": {"O 2p": 58, "Ru 4d": 36, "Y 4d": 3, "the rest": 3}, "shares_of_the_lowest_empty_state_percent": {"O 2p": 47, "Ru 4d": 43, "Y 4d": 7, "the rest": 3}}, "ground_state": {"method": "r²SCAN", "program": "our DFT code", "energy_above_hull_meV_per_atom": 85, "magnetic_order": "antiferromagnetic"}, "notes_on_the_results": {"notes": ["The remaining notes are on the crystal's structure and ground state.", "Without a U, the gap in r²SCAN of a compound with moments on an open d shell can be several times too narrow.", "The ground state leaves out spin–orbit coupling, which is strong on Ru, and can change or remove the moments, and with them the order and any gap."]}, "run_times": {"this_property": ["Our DFT code, r²SCAN single point with density of states (36 atoms, 80 k-points, 420-point k-mesh for the density of states, spin-polarised): 1.8 min on 16 vCPUs (AMD EPYC)."]}}